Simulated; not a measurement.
{"formula": "Ba5Au", "space_group": "Cm", "property": "magnetic ground state among collinear orders", "method": {"name": "r²SCAN", "program": "dft", "known_error": "On metals with no moment on V to Ni or in an f shell in our tests, it told rightly whether a magnet has a net moment or is an antiferromagnet in 4 of 7, gave moments to 7 of 18 that have no magnetic order, and made weak magnets' moments several times too large. Its competing phases and elements may have used any of our builds. Put on one zero, their energies agreed within 0.13 meV per atom in nine of ten, but about one magnetic run in fifty ended in another state."}, "notes": ["The moments are spins alone, and a site's is that within a sphere whose radius is about 0.4 of its atom's shortest bond.", "A label such as Ba2 counts that element's sites, in the structure's order.", "The values with spin–orbit coupling rest on a further run, with no atom moved and the spins started along c. All the others leave it out.", "The polarisation is averaged over about 0.1 eV.", "r²SCAN can give a metal moments that are too large, or that the real one lacks, and can choose the wrong order."], "caution": "Some of these results are doubtful; see the notes after them.", "values": {"magnetic_order": "ferromagnetic", "kind_of_order_is_decided_in_this_method": true, "net_moment_μB_per_formula_unit": 0.86, "magnetisation_T": 0.029, "site_moments_μB": {"Ba2": 0.05, "Ba3": 0.04, "Ba4": 0.06, "Ba5": 0.08, "Au": 0.08}, "spin_polarisation_at_fermi_level_percent": 14, "with_spin_orbit": {"net_spin_moment_μB_per_formula_unit": 0.81}, "without_it_on_the_same_k_points": {"net_spin_moment_μB_per_formula_unit": 0.88}, "list_of_orders": [{"order": "parallel spins", "energy_meV_per_magnetic_atom": 0}, {"order": "no moments", "energy_meV_per_magnetic_atom": 219}]}, "structure": {"cell": {"a": 15.014, "b": 4.275, "c": 11.261, "beta": 106.94}, "sites": [["Ba", "2a", 0, 0, 0], ["Ba", "2a", 0.095, 0, 0.4112], ["Ba", "2a", 0.3005, 0, 0.2062], ["Ba", "2a", 0.3942, 0, 0.6087], ["Ba", "2a", 0.7003, 0, 0.8001], ["Au", "2a", 0.7632, 0, 0.4122]], "relaxed_in": "r²SCAN", "starting_structure": "a calculated one from the Alexandria database"}, "ground_state": {"method": "r²SCAN", "program": "dft", "energy_above_hull_meV_per_atom": 29}, "notes_on_the_results": {"notes": ["By their coarse meshes of k-points, the list's energies can be several meV off.", "The crystal's relaxation moved far from the starting structure.", "This is the lowest state found from seven collinear starts. The list's distances and energies, per Au, are from rougher runs with fewer k-points, on the structure relaxed from parallel spins. Most of the moment lies outside the spheres of the atoms that count as magnetic, so these energies aren't couplings between those atoms' spins."]}}